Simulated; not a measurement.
{"formula": "TaRu", "space_group": "Cmmm", "property": "orbital make-up of the electronic states", "method": {"name": "r²SCAN, with Löwdin's projections of the states", "program": "our DFT code", "known_error": "In our tests on 61 crystals, our DFT code and VASP agreed within 0.05 eV on a centre and 1 point on a share nine times in ten, but another choice of orbitals often changes a share by 10 to 60% of itself, and typically moves a centre by 0.1 eV, or by 0.3 for an early metal's d and 0.7 for a metal's p."}, "notes": ["Our DFT code projects the states on free atoms' orbitals, made orthogonal by Löwdin's method, and our own script averages over energy, so counts and shares are approximate.", "A shell's centre is the mean energy of the middle 80% of its filled states, over all its element's atoms, and its marks are the means around their 10% and 90% points. Its count includes its share of the bonds, so a formally empty shell has one too.", "Energies are from the Fermi level, and states are counted down to −12 eV, or −17 for Ta 5d. A shell may have gaps between its marks, so its centre is a mean and needn't be a level. Weight in a distant band can pull a mark far out, and the centre too.", "Densities of states are of both spins, and are converged to about 5%, except beside narrow peaks and in dips. Those at the Fermi level are averaged over about 0.1 eV, so beside a steep edge they take in its tail.", "The rest of the states lies in shells that aren't named, such as most elements' outer s, or in no orbital, as between the atoms. Most metals' empty p shells aren't projected on, so their neighbours' counts and shares take in part of that weight.", "These states are calculated without spin–orbit coupling, which would split Ta 5d.", "The remaining notes are on the crystal's structure and ground state.", "A real form can lie above another if it is made at high pressure or temperature. DFT can also misrank two forms, as r²SCAN puts rutile above anatase, and hcp Co above bcc."], "caution": "The crystal's structure or ground state is in some doubt; see the notes after the results.", "values": {"filled_shells": {"Ta 5d": {"electrons_per_atom": 3.8, "centre_eV": -3.27, "lower_mark_eV": -5.3, "upper_mark_eV": -0.7}, "Ru 4d": {"electrons_per_atom": 7.3, "centre_eV": -3.24, "lower_mark_eV": -5.2, "upper_mark_eV": -1.3}}, "states_at_the_fermi_level_per_eV_per_atom": 0.81, "mean_states_per_eV_per_atom_in_ranges_from_the_fermi_level": {"−1.5 to 0 eV": 0.57, "−0.3 to 0 eV": 0.79, "0 to 0.3 eV": 0.8, "0 to 1.5 eV": 0.99}, "shares_at_the_fermi_level_percent": {"Ta 5d": 52, "Ru 4d": 37, "the rest": 11}, "states_at_the_fermi_level_per_eV_per_atom_of_its_element": {"Ta 5d": 0.85, "Ru 4d": 0.6}}, "structure": {"cell": {"a": 6.122, "b": 6.783, "c": 3.03}, "sites": [["Ta", "4g", 0.2362, 0, 0], ["Ru", "4j", 0, 0.2715, 0.5]], "relaxed_in": "r²SCAN", "starting_structure": "a calculated one from the Alexandria database"}, "ground_state": {"method": "r²SCAN", "program": "our DFT code", "energy_above_hull_meV_per_atom": 52, "magnetic_order": "none"}, "notes_on_the_results": {"notes": ["Within 1.5 eV of the Fermi level the density of states, per eV and atom and averaged over about 0.1 eV, is highest (1.49) at +1.25 eV. Within 1.5 eV of the Fermi level it is lowest (0.33) at −1.00 eV.", "The remaining notes are on the crystal's structure and ground state.", "The crystal lies 52 meV per atom above another structure of this formula, one from our own calculations in space group P2/m."]}, "run_times": {"this_property": ["Our DFT code, r²SCAN single point with density of states (4 atoms, 768 k-points, 4,950-point k-mesh for the density of states): 35 s on 4 vCPUs (Intel Xeon)."]}}